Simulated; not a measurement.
{"formula": "Cd2TeS", "space_group": "R3m", "property": "phonon spectrum", "method": {"name": "harmonic phonons by finite displacements in r²SCAN+rVV10", "program": "The DFT code for the forces and phonopy 4.13 for the dynamical matrices, with our own scripts for the force constants, their interpolation and the sums", "known_error": "In our tests of r²SCAN on insulators without moments, the highest optical frequency at Γ, without any longitudinal shift, was typically 1.3% from the measured one (91 crystals) and the entropy at 298 K 1.2% (62), with nine in ten within about 6 and 4%, but one soft polar mode was 30% too low. Those tests had phonopy's usual interpolation, and not this one, which hasn't been tested against measurement. It's least sure for the softest sound waves, which it can make too stiff or too soft, and so for the displacements, above all in layers, chains or molecules."}, "notes": ["The force constants are from frozen waves at 4 distinct wavevectors, on a superlattice that is at least 8 Å across.", "The LO–TO splitting is from Born charges and ε∞ found by perturbation theory with r²SCAN.", "The optical frequencies at Γ are without the shift of the longitudinal modes.", "On a superlattice under 10 Å across the displacements may be off by 5% or more, since it has few of the long waves on which they rest.", "The sums over the modes are given whether or not the crystal survives to each temperature, and leave out anharmonicity and thermal expansion.", "An instability between the calculated wavevectors could be missed, as could a weak one to a uniform strain.", "The Debye temperature is that of a Debye spectrum with the same mean frequency, and can lie far from the usual one, which rests on the sound waves.", "Wavevectors q are in the reciprocal axes of the conventional cell.", "The values leave out spin–orbit coupling.", "The remaining notes are on the crystal's structure and ground state.", "The ground state's two gaps alone don't show whether spin–orbit coupling has inverted the bands.", "With spin–orbit coupling a gap in r²SCAN+rVV10 is usually too narrow, unless the bands are inverted, so it needn't be nearer the real one than the gap without."], "caution": "The crystal's structure or ground state is in some doubt; see the notes after the results.", "structure": {"cell": {"a": 4.365, "c": 21.5}, "sites": [["Cd", "3a", 0, 0, 0], ["Cd", "3a", 0, 0, 0.4827], ["Te", "3a", 0, 0, 0.6138], ["S", "3a", 0, 0, 0.1175]], "relaxed_in": "r²SCAN+rVV10", "starting_structure": "a calculated one from the Alexandria database"}, "values": {"has_imaginary_modes": false, "highest_frequency_cm-1": 288, "optical_frequencies_at_gamma_cm-1": [31, 31, 124, 149, 153, 153, 208, 208, 261], "highest_longitudinal_frequency_at_gamma_cm-1": 288, "frequencies_at_zone_boundary_cm-1": {"q = (0, 0, 3/2)": [21, 21, 31, 31, 76, 94, 153, 153, 168, 209, 209, 288], "q = (0, 1/2, 1)": [23, 31, 41, 48, 118, 133, 152, 161, 164, 225, 248, 262], "q = (1/2, 0, 1/2)": [27, 51, 51, 57, 114, 117, 156, 161, 163, 226, 255, 268]}, "dispersion_cm-1": {"(ζ, 0, 0)": {"ζ = 0": [0, 0, 0, 31, 31, 124, 149, 153, 163, 208, 242, 261], "ζ = 3/8*": [25, 41, 49, 59, 103, 125, 152, 159, 164, 224, 252, 265], "ζ = 3/4*": [27, 29, 44, 61, 88, 108, 153, 157, 164, 217, 241, 270], "ζ = 9/8*": [19, 34, 37, 44, 63, 107, 154, 155, 163, 211, 224, 279], "ζ = 3/2": [23, 31, 41, 48, 118, 133, 152, 161, 164, 225, 248, 262]}, "(ζ, ζ, 0)": {"ζ = 0": [0, 0, 0, 31, 31, 124, 149, 153, 163, 208, 242, 261], "ζ = 1/6*": [25, 41, 55, 58, 84, 122, 149, 160, 163, 221, 247, 264], "ζ = 1/4*": [32, 49, 55, 75, 103, 122, 151, 158, 166, 231, 247, 265], "ζ = 1/3*": [36, 39, 58, 86, 109, 119, 154, 154, 169, 237, 243, 265], "ζ = 1/2": [23, 31, 41, 48, 118, 133, 152, 161, 164, 225, 248, 262]}, "(0, 0, ζ)": {"ζ = 0": [0, 0, 0, 31, 31, 125, 153, 153, 164, 208, 208, 288], "ζ = 3/8*": [8, 8, 23, 31, 31, 123, 153, 153, 165, 208, 208, 288], "ζ = 3/4*": [15, 15, 31, 31, 45, 115, 153, 153, 166, 208, 208, 288], "ζ = 9/8*": [20, 20, 31, 31, 64, 103, 153, 153, 168, 209, 209, 288], "ζ = 3/2": [21, 21, 31, 31, 76, 94, 153, 153, 168, 209, 209, 288]}}, "density_of_states": {"bin_width_cm-1": 20, "percent_of_modes": [1, 14, 15, 5, 3, 9, 4, 15, 10, 0, 3, 7, 7, 8, 0]}, "mean_frequency_cm-1": 133, "mean_frequency_by_element_cm-1": {"Cd": 97, "Te": 113, "S": 226}, "debye_temperature_of_the_mean_frequency_K": 255, "widest_gap_cm-1": 39, "branch_groups": [{"branches": 6, "range_cm-1": [0, 133], "kinetic_energy_percent": {"Cd": 74, "Te": 21}}, {"branches": 3, "range_cm-1": [149, 169], "kinetic_energy_percent": {"Te": 57, "Cd": 42}}, {"branches": 2, "range_cm-1": [208, 255], "kinetic_energy_percent": {"S": 90}}, {"branches": 1, "range_cm-1": [261, 288], "kinetic_energy_percent": {"S": 87, "Cd": 13}}], "zero_point_energy_meV_per_atom": 24.8, "vibrational_free_energy_meV_per_atom": {"50 K": 23, "100 K": 16, "200 K": -12, "298 K": -51, "600 K": -213, "1000 K": -489}, "vibrational_entropy_J_per_K_mol_atoms": {"50 K": 8.9, "100 K": 18.9, "200 K": 33.2, "298 K": 42.5, "600 K": 59.5, "1000 K": 72.2}, "isochoric_heat_capacity_J_per_K_mol_atoms": {"50 K": 10.9, "100 K": 18.0, "200 K": 22.6, "298 K": 23.8, "600 K": 24.7, "1000 K": 24.8}, "isochoric_specific_heat_at_298_K_J_per_g_K": 0.248, "mean_on_site_force_constant_N_per_m": {"Cd": 85, "Te": 120, "S": 103}, "rms_displacement_along_one_axis_at_298_K_Å": {"Cd": 0.156, "Te": 0.147, "S": 0.129}, "rms_displacement_along_one_axis_at_0_K_Å": {"Cd": 0.049, "Te": 0.044, "S": 0.055}, "rms_displacement_by_axis_at_298_K_Å": {"Cd": {"c": 0.157, "perpendicular to c": 0.156}, "Te": {"c": 0.138, "perpendicular to c": 0.152}, "S": {"c": 0.14, "perpendicular to c": 0.123}}}, "ground_state": {"method": "r²SCAN+rVV10", "program": "dft", "energy_above_hull_meV_per_atom": 52, "magnetic_order": "none"}, "notes_on_the_results": {"notes": ["For the interpolation, each force constant, apart from the dipoles' part, which is summed by Ewald's method, is shared among its pair's periodic images, with weights that fall as the seventh power of their distance, and the shares are then adjusted to meet Born and Huang's conditions of rotational invariance and zero stress. That leaves the modes at the superlattice's own wavevectors as they were calculated.", "The zone's boundary is listed only where a wave doubles the cell. The softest mode there has 55% of its kinetic energy on Cd and 42% on Te, and moves the atoms mostly perpendicular to c.", "The dispersion's lines are in the reciprocal axes of the conventional cell, and run from Γ up to the wave that doubles the primitive cell. A point with * is interpolated, which is least sure for the lowest branches, and can make a real mode imaginary, or an imaginary one real. At ζ = 0 the longitudinal modes have their shift for that direction. On a superlattice under 10 Å across, a low mode with * can be off by half or more, as one was in our test of HfVGe.", "The remaining notes are on the crystal's structure and ground state.", "Another structure of this formula, one from Alexandria in space group I-42d, lies 33 meV per atom below the crystal.", "In r²SCAN+rVV10, a gap as narrow as this crystal's is often half the real one, or less."]}, "run_times": {"this_property": ["r²SCAN+rVV10 single point (4 atoms, 512 k-points): 15 s on 4 vCPUs (AMD EPYC).", "r²SCAN+rVV10 single point, 28 runs: from 11 s (4 atoms, 512 k-points) to 27 s (8 atoms, 256 k-points) on 16 vCPUs (AMD EPYC), summing to 8.3 min.", "r²SCAN DFPT permittivity and Born charges with their ground state (4 atoms, 392 k-points, further k-points of its own for the field's response): 26 s on 16 vCPUs (AMD EPYC).", "phonopy, phonon spectrum and thermal properties from given force constants (4 atoms): 3 s on 4 vCPUs (AMD EPYC).", "phonopy, phonon spectrum and thermal properties from given force constants (4 atoms): 2 s on 1 vCPU (Intel Xeon).", "phonopy, phonon density of states from given force constants (4 atoms): 1 s on 1 vCPU (Intel Xeon).", "phonopy, phonon dispersion from given force constants (4 atoms): 1 s on 1 vCPU (Intel Xeon).", "Together these used 2.4 vCPU-hours."]}}